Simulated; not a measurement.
{"formula": "Sc4C3", "space_group": "I-43d", "property": "point defect", "of": {"defect": "interstitial Li"}, "method": {"name": "r²SCAN supercell at one k-point, searched from several starting structures in PBEsol, corrected for its size, and set against HSE06's band edges", "program": "VASP 6.6.1, with our DFT code for the band edges and the permittivity, and pydefect 0.10.1 for the correction", "known_error": "This sort of defect wasn't checked systematically, but donors' levels deeper than 0.1 eV were 0.4 eV from measured ones on average, and anion vacancies' 0.6 eV; formation energies were 0.5 eV off for Schottky and Frenkel pairs, nearly all in halides, and a like calculation of neutral oxygen vacancies was 0.8 eV off."}, "notes": ["Charges from +1 to −1 were calculated, in a supercell of 56 atoms whose images lie 10.2 Å apart. There, at one mean-value k-point, away from Γ, VASP relaxed six defect structures with PBEsol, and then, with r²SCAN, the best at each charge that the defect held. A relaxation stops, often at its first step in the second functional, once it is predicted to gain under 4 meV more in the first or 8 meV in the second, and that gain is counted. One that runs out of steps may have up to 50 meV left. The size correction (after Kumagai and Oba) uses a static permittivity of 52.", "Only the nearest neighbours are listed, so longer bonds may be left out.", "The remaining notes are on the crystal's structure and ground state.", "In an intermetallic compound, boride, carbide or silicide of a transition metal, the gap in r²SCAN can be too wide as well as too narrow."], "structure": {"cell": {"a": 7.203}, "sites": [["Sc", "16c", 0.0491, 0.0491, 0.0491], ["C", "12a", 0.375, 0, 0.25]], "relaxed_in": "r²SCAN", "starting_structure": "a calculated one from the Materials Project"}, "values": {"host_band_gap_eV": 1.01, "stable_charges": [1, 0], "transition_levels": [{"charges": "+1/0", "above_valence_band_eV": 1.01, "below_conduction_band_eV": 0.0, "kind": "shallow donor"}], "formation_energy_with_fermi_level_at_valence_band_top_eV": {"+1": 2.59, "0": 3.6, "-1": 5.38}, "formation_energy_with_fermi_level_in_mid_gap_eV": 3.1, "growth_for_these_energies": {"favours_the_defect": "most", "chemical_potentials_from_elements_at_0_K_eV": {"Li": 0.0}, "in_equilibrium_with": ["elemental Li"]}}, "ground_state": {"method": "r²SCAN", "program": "our DFT code", "energy_above_hull_meV_per_atom": 0, "magnetic_order": "none"}, "notes_on_the_results": {"notes": ["Aligned by the mean electrostatic potential, HSE06's valence-band top lies 0.16 eV below r²SCAN's, and its conduction-band bottom 0.27 eV above r²SCAN's, whose gap is 0.58 eV with the supercell's settings. Unless it is said below, a deep level stays put while those edges move, so its depth changes by that edge's shift.", "The level (+1/0) is shallow: no deeper state of its electron was found by a search that began in PBEsol, and a hydrogen-like model with a calculated band mass of 0.38 free-electron masses binds it by under 0.01 eV. No negative state was found to be stable in the gap (though the crossing (+1/−1) lies only 0.38 eV inside the conduction band).", "At a charge of +1, it has 4 C at 2.17 Å and 4 Sc at 2.19 Å.", "At a charge of −1 it or the atoms near it can rearrange, but the best such structure that was found misses being stable by 0.77 eV where it comes nearest: it has 2 C at 1.85 to 2.13 Å and 3 Sc at 2.13 to 2.21 Å."]}, "run_times": {"this_property": ["Our DFT code, r²SCAN single point (14 atoms, 4×4×4 k-mesh): 8 s on 4 vCPUs (AMD EPYC).", "Our DFT code, HSE06 single point with band energies (14 atoms, 5×5×5 k-mesh, bands at 2 k-points): 63 s on 16 vCPUs (AMD EPYC).", "Our DFT code, r²SCAN single point with band energies (14 atoms, 5×5×5 k-mesh, bands at 4 k-points): 8 s on 4 vCPUs (AMD EPYC).", "Our DFT code, r²SCAN DFPT Γ-point phonons, permittivity and Born charges with their ground state (14 atoms, 6×6×6 k-mesh, 10×10×10 k-mesh for the density and further k-points of its own for the field's response): 57 s on 16 vCPUs (AMD EPYC).", "pydefect, finite-size charge corrections, 6 runs: 2 to 3 s each on 4 vCPUs (AMD EPYC), summing to 13 s.", "Its runs, timed or not, include those on the perfect crystal, and any on an element, but not those behind its hull of competing phases."]}}